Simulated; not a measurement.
{"formula": "YCuSn2", "space_group": "P4/nmm", "property": "Bader charges", "method": {"name": "r²SCAN, with Bader's analysis of the density", "program": "our DFT code", "known_error": "In our tests on over 100 crystals, our DFT code's and VASP's mean charges of an element differed by 0.01 e in the median, and by about 0.3 e at most, in perchlorates, where our DFT code's match a calculation with all the electrons."}, "notes": ["A Bader charge is not an oxidation state: in a salt it's usually smaller, and in an alloy it also counts how the atoms share the space.", "Our own script averages the atoms' charges, and gives any maximum of the density on a bond between two like atoms of a non-metal or metalloid to those atoms.", "Electrons between the atoms, as in an electride, count as an atom's unless the density has a maximum there.", "The values leave out spin–orbit coupling.", "The remaining notes are on the crystal's structure and ground state.", "r²SCAN puts grey tin, the reference for Sn, about 0.1 eV per atom too far below white tin, the metal (against the real difference in Mehl et al., arXiv:2010.07168). So a metal's formation energy can be about 0.1 eV too high for each Sn atom, as our fit to measured intermetallics also finds, with a wide scatter. That changes its energy above the hull only where elemental Sn is a competing phase."], "structure": {"origin_choice": 2, "cell": {"a": 4.351, "c": 9.475}, "sites": [["Y", "2c", 0.25, 0.25, 0.236], ["Cu", "2a", 0.75, 0.25, 0], ["Sn", "2b", 0.75, 0.25, 0.5], ["Sn", "2c", 0.25, 0.25, 0.8413]], "relaxed_in": "r²SCAN", "starting_structure": "a calculated one from the Alexandria database"}, "values": {"mean_charges_e": {"Y": 1.6, "Cu": -0.45, "Sn": -0.57}, "mean_basin_volumes_Å3": {"Y": 16.4, "Cu": 16.2, "Sn": 28.6}}, "ground_state": {"method": "r²SCAN", "program": "our DFT code", "energy_above_hull_meV_per_atom": 32, "magnetic_order": "none"}, "run_times": {"this_property": ["Our DFT code, r²SCAN single point with Bader charges (8 atoms, 486 k-points): 21 s on 4 vCPUs (AMD EPYC)."]}}